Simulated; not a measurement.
{"formula": "Mg2GeS4", "space_group": "Pnma", "property": "point defect", "of": {"defect": "F on S's site", "site": ["S", "8d", 0.167, 0.5179, 0.2492]}, "method": {"name": "r²SCAN supercell at one k-point, searched from several starting structures in PBEsol, corrected for its size, and set against HSE06's band edges", "program": "VASP 6.6.1, with our DFT code for the band edges and the permittivity, and pydefect 0.10.1 for the correction", "known_error": "Twenty donors' levels were 0.15 eV from measured ones on average, but the seven deeper than 0.1 eV were 0.4 off and the worst 1.4; formation energies were 0.5 eV off for Schottky and Frenkel pairs, nearly all in halides, and a like calculation of neutral oxygen vacancies was 0.8 eV off."}, "notes": ["The remaining notes are on the crystal's structure and ground state.", "The gap in r²SCAN is typically 20 to 30% too narrow, by our tests."], "caution": "Some of these results are doubtful; see the notes after them.", "structure": {"cell": {"a": 12.83, "b": 7.463, "c": 6.024}, "sites": [["Mg", "4a", 0, 0, 0], ["Mg", "4c", 0.2307, 0.25, 0.4957], ["Ge", "4c", 0.4107, 0.25, 0.913], ["S", "4c", 0.0685, 0.25, 0.744], ["S", "4c", 0.4075, 0.25, 0.2763], ["S", "8d", 0.167, 0.5179, 0.2492]], "relaxed_in": "r²SCAN", "starting_structure": "a calculated one from the Materials Project"}, "values": {"host_band_gap_eV": 3.5, "stable_charges": [1, -1], "further_charges_may_be_stable": true, "transition_levels": [{"charges": "+1/-1", "above_valence_band_eV": 2.04, "below_conduction_band_eV": 1.46}], "formation_energy_with_fermi_level_at_valence_band_top_eV": {"+1": -0.05, "0": 2.0, "-1": 4.02}, "formation_energy_with_fermi_level_in_mid_gap_eV": 1.7, "growth_for_these_energies": {"favours_the_defect": "most", "chemical_potentials_from_elements_at_0_K_eV": {"F": -4.31, "S": -0.6}, "in_equilibrium_with": ["elemental Ge", "solid MgF₂ from the Materials Project"]}, "capture_of_a_carrier": {"charge_before": -1, "captures": "hole", "zero_phonon_line_eV": 2.02, "relaxation_energy_eV": 0.88, "mean_phonon_energy_meV": 30, "huang_rhys_factor": 29.9, "classical_barrier_to_nonradiative_capture_eV": 0.37, "emission_peak_if_radiative_eV": 1.14, "emission_width_at_300_K_eV": 0.53}}, "ground_state": {"method": "r²SCAN", "program": "our DFT code", "energy_above_hull_meV_per_atom": 0, "magnetic_order": "none"}, "notes_on_the_results": {"notes": ["Charges from +1 to −1 were calculated, in a supercell of 56 atoms whose images lie 9.6 Å apart. There, at one mean-value k-point, away from Γ, VASP relaxed 15 defect structures with PBEsol, and then, with r²SCAN, the best at each charge that the defect held. A relaxation stops, often at its first step in the second functional, once it is predicted to gain under 4 meV more in the first or 8 meV in the second, and that gain is counted. One that runs out of steps may have up to 50 meV left. The size correction (after Kumagai and Oba) uses a static permittivity of 8.8 to 10.0 by axis. Of three sites it is on the one that is lowest at a charge of +1, by 0.02 and 0.12 eV in PBEsol. Its other charges were started only there, and on another site its levels may differ.", "Aligned by the mean electrostatic potential, HSE06's valence-band top lies 0.46 eV below r²SCAN's, and its conduction-band bottom 0.24 eV above r²SCAN's, whose gap is 2.80 eV with the supercell's settings. Unless it is said below, a deep level stays put while those edges move, so its depth changes by that edge's shift.", "The level (+1/−1) takes more than one electron at once, but there the charge 0 lies 0.01 eV higher, so near that a negative U isn't shown.", "At a charge of +1, it has 1 Ge at 1.92 Å and 1 Mg at 2.27 Å, where S had 1 Ge at 2.23 Å and 3 Mg at 2.62 to 2.66 Å (of which 2 Mg are now 2.87 to 3.32 Å away), and lies 0.6 Å off the site. At a charge of −1, it has 2 Mg at 1.94 to 1.97 Å, where S had 1 Ge at 2.23 Å and 3 Mg at 2.62 to 2.66 Å (of which 1 Mg is now 3.80 Å away and 1 Ge is now 2.81 Å away), and lies 1.1 Å off the site.", "At a charge of −1 the defect can capture a hole from the valence-band top, which frees 2.02 eV. The atoms then move, by 3.8 amu^½ Å in mass-weighted distance, and give 0.88 eV to phonons, so the emission peaks at 1.14 eV. Of that relaxation, 0.16 eV is the correction for the cell's size, mostly for the ions' polarisation beyond it. The motion and its forces are only those within the cell. By the forces that set off that motion, the phonons' mean energy is 30 meV, and so the Huang–Rhys factor is 30. That makes the band 0.38 eV wide at half its height in the cold, and 0.53 eV at 300 K. The two states' parabolas cross 0.37 eV up, which is the classical barrier to capture without light. Any error in HSE06's gap passes into these energies. This capture is at the level (0/−1), 2.02 eV above the valence-band top and 1.47 eV below the conduction-band bottom. That isn't among the levels above, since the state at a charge of 0 misses being stable by 0.01 eV where it comes nearest. In that state, with one unpaired electron and 45% of the atoms' spin on one Ge, it has 2 Mg at 1.96 to 2.00 Å, where S had 1 Ge at 2.23 Å and 3 Mg at 2.62 to 2.66 Å (of which 1 Mg is now 3.65 Å away and 1 Ge is now 2.80 Å away), and lies 0.9 Å off the site. Stiff modes rule the phonons' mean energy, so the Huang–Rhys factor is a lower bound. In our tests in GaN, this method's emission peaks were 0.15 to 0.9 eV too low.", "F₂ is taken as no richer than at 1000 K and 1 bar, and all else is at 0 K. With the Fermi level less than 0.05 eV above the valence-band top its energy is below zero, so it would form until it had pushed the Fermi level back.", "Only the nearest neighbours are listed, so longer bonds may be left out. HSE06 often makes so wide a gap too narrow, by a few tenths of an eV or, in the widest, by over 2 eV, so levels may lie further from one edge or both than is given, and one just inside the true gap may be missed. The edges' error also passes into the formation energies of charged states, and of those with a shallow or localised carrier."]}, "run_times": {"this_property": ["Our DFT code, r²SCAN single point (28 atoms, 18 k-points): 12 s on 4 vCPUs (AMD EPYC).", "Our DFT code, HSE06 single point with band energies (28 atoms, 18 k-points, bands at 1 k-point): 98 s on 32 vCPUs (AMD EPYC).", "Our DFT code, r²SCAN single point with band energies (28 atoms, 32 k-points, bands at 4 k-points): 22 s on 4 vCPUs (AMD EPYC).", "Our DFT code, r²SCAN DFPT Γ-point phonons, permittivity and Born charges with their ground state (28 atoms, 36 k-points, further k-points of its own for the field's response): 2.9 min on 16 vCPUs (AMD EPYC).", "pydefect, finite-size charge corrections, 14 runs: 2 to 3 s each on 4 vCPUs (AMD EPYC), summing to 31 s.", "Its runs, timed or not, include those on the perfect crystal, and any on an element, but not those behind its hull of competing phases."]}}